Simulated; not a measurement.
{"series": "On GaF₃(01-12) at its fivefold site, one Ga atom takes one NH₂ after another", "what_changes": "their number", "about": "These values are gathered from the members' own records, and the series may have further members that aren't given here. A pair of members is compared in the methods that have both. The methods disagree on it if two put it in opposite orders, each by more than any stated margin, and it's otherwise too close to tell if one is within that margin. Signs are counted likewise. A percentage is null where the mean size is within the margin. Agreement between methods doesn't show that they're right.", "quantities": [{"quantity": "the energy to take up the last ligand from its acid, in eV", "methods_and_checks": ["A model of a step in thermal atomic layer etching. Materials and reagents are varied systematically, so this pair needn't be a known or workable etch. Each value is the energy of its equation's right side less the left, so a large positive one is a very unfavourable step. What isn't in square brackets is a gas. Each gas is the one written molecule, though some would condense or form dimers, as those of Al and Ga do strongly. Plane-wave PAW DFT, with no zero-point terms. Learned potentials proposed the structures, r²SCAN+rVV10 converged them, and any other method is a single point on those. RPBE has no dispersion term, so can put a state that dispersion binds, as it does a large adsorbed molecule, far too high. This sort missed our check against the temperatures at which chlorosilanes and TiCl₄ begin to etch fluoride powders, which tests only an order. Over 17 cases, the energy of an atom's whole removal from one flat face in r²SCAN+rVV10 put 28 of 38 like pairs (74%) in the measured order, where the mark was 75% and chance gives 50%. Those cases rest on seven slabs, and no other ligand or sort of surface was tested. With two or more ligands on the atom, one search alone can miss a far lower form. "], "members": [{"member": "1", "note": "[surface] + NH₃ → [Ga with 1 NH₂] + HF.", "r²SCAN+rVV10": -0.37, "HSE06-D3(BJ)": -0.49, "rev-vdW-DF2": -0.48, "RPBE": -0.26, "ωB97M-V": -0.42}, {"member": "2", "note": "[Ga with 1 NH₂] + NH₃ → [Ga with 2 NH₂] + HF. With 2 NH₂, 1 of the surface's own F has gone to a new site, and that state's energy includes this, on which the methods can differ much. By a learned potential, the surface with 2 NH₂ on its Ga atom and 2 F fewer is metastable by about 0.3 eV.", "r²SCAN+rVV10": 0.2, "HSE06-D3(BJ)": 0.1, "rev-vdW-DF2": 0.07, "RPBE": 0.3, "ωB97M-V": 0.14}, {"member": "3", "note": "[Ga with 2 NH₂] + NH₃ → [Ga with 3 NH₂] + HF. With 2 NH₂, 1 of the surface's own F has gone to a new site, and that state's energy includes this, on which the methods can differ much. With 3 NH₂, 1 NH₂ lies under the surface, and no way there was calculated. So that state's energy isn't that of binding on top. By a learned potential, the surface with 2 NH₂ on its Ga atom and 2 F fewer is metastable by about 0.3 eV.", "r²SCAN+rVV10": 0.25, "HSE06-D3(BJ)": 0.16, "rev-vdW-DF2": 0.14, "RPBE": 0.53, "ωB97M-V": 0.17}], "agreement": {"margin": 0.03, "all methods but RPBE": {"on_each_member's_sign": {"agree": 3, "disagree": 0}, "on_each_pair's_order": {"agree": 2, "disagree": 0, "too_close_to_tell": 1}}, "all methods": {"on_each_member's_sign": {"agree": 3, "disagree": 0}, "on_each_pair's_order": {"agree": 2, "disagree": 0, "too_close_to_tell": 1}}, "HSE06-D3(BJ) against r²SCAN+rVV10": {"on_each_member's_sign": {"agree": 3, "disagree": 0}, "on_each_pair's_order": {"agree": 3, "disagree": 0}, "mean_difference": -0.103, "mean_absolute_difference_as_percent_of_the_mean_size": 37.8, "mean_absolute_difference_in_changes_between_members_as_percent_of_their_mean_size": 4.8}, "rev-vdW-DF2 against r²SCAN+rVV10": {"on_each_member's_sign": {"agree": 3, "disagree": 0}, "on_each_pair's_order": {"agree": 3, "disagree": 0}, "mean_difference": -0.117, "mean_absolute_difference_as_percent_of_the_mean_size": 42.7, "mean_absolute_difference_in_changes_between_members_as_percent_of_their_mean_size": 3.2}, "ωB97M-V against r²SCAN+rVV10": {"on_each_member's_sign": {"agree": 3, "disagree": 0}, "on_each_pair's_order": {"agree": 2, "disagree": 0, "too_close_to_tell": 1}, "mean_difference": -0.0633, "mean_absolute_difference_as_percent_of_the_mean_size": 23.2, "mean_absolute_difference_in_changes_between_members_as_percent_of_their_mean_size": 4.8}, "RPBE against r²SCAN+rVV10": {"on_each_member's_sign": {"agree": 3, "disagree": 0}, "on_each_pair's_order": {"agree": 3, "disagree": 0}, "mean_difference": 0.163, "mean_absolute_difference_as_percent_of_the_mean_size": 59.8, "mean_absolute_difference_in_changes_between_members_as_percent_of_their_mean_size": 29.0}}}, {"quantity": "the energy for the atom to leave with its ligands, in eV", "methods_and_checks": ["A model of a step in thermal atomic layer etching. Materials and reagents are varied systematically, so this pair needn't be a known or workable etch. Each value is the energy of its equation's right side less the left, so a large positive one is a very unfavourable step. What isn't in square brackets is a gas. Each gas is the one written molecule, though some would condense or form dimers, as those of Al and Ga do strongly. Plane-wave PAW DFT, with no zero-point terms. Learned potentials proposed the structures, r²SCAN+rVV10 converged them, and any other method is a single point on those. RPBE has no dispersion term, so can put a state that dispersion binds, as it does a large adsorbed molecule, far too high. This sort missed our check against the temperatures at which chlorosilanes and TiCl₄ begin to etch fluoride powders, which tests only an order. Over 17 cases, the energy of an atom's whole removal from one flat face in r²SCAN+rVV10 put 28 of 38 like pairs (74%) in the measured order, where the mark was 75% and chance gives 50%. Those cases rest on seven slabs, and no other ligand or sort of surface was tested. With two or more ligands on the atom, one search alone can miss a far lower form. "], "members": [{"member": "1", "note": "[Ga with 1 NH₂] → [vacancy] + GaF₂(NH₂). In r²SCAN+rVV10 the vacancy can heal by 1.1 eV.", "r²SCAN+rVV10": 5.39, "HSE06-D3(BJ)": 4.92, "rev-vdW-DF2": 4.44, "RPBE": 2.83, "ωB97M-V": 5.19}, {"member": "2", "note": "[Ga with 2 NH₂] → [vacancy] + GaF(NH₂)₂. With 2 NH₂, 1 of the surface's own F has gone to a new site, and that state's energy includes this, on which the methods can differ much. By a learned potential, the surface with 2 NH₂ on its Ga atom and 2 F fewer is metastable by about 0.3 eV. In r²SCAN+rVV10 the vacancy can heal by 1.1 eV.", "r²SCAN+rVV10": 5.68, "HSE06-D3(BJ)": 5.25, "rev-vdW-DF2": 4.83, "RPBE": 3.04, "ωB97M-V": 5.49}, {"member": "3", "note": "[Ga with 3 NH₂] → [vacancy] + Ga(NH₂)₃. With 3 NH₂, 1 NH₂ lies under the surface, and no way there was calculated. So that state's energy isn't that of binding on top. In r²SCAN+rVV10 the vacancy can heal by 1.1 eV.", "r²SCAN+rVV10": 6.13, "HSE06-D3(BJ)": 5.71, "rev-vdW-DF2": 5.35, "RPBE": 3.22, "ωB97M-V": 5.97}], "agreement": {"margin": 0.03, "all methods but RPBE": {"on_each_member's_sign": {"agree": 3, "disagree": 0}, "on_each_pair's_order": {"agree": 3, "disagree": 0}}, "all methods": {"on_each_member's_sign": {"agree": 3, "disagree": 0}, "on_each_pair's_order": {"agree": 3, "disagree": 0}}, "HSE06-D3(BJ) against r²SCAN+rVV10": {"on_each_member's_sign": {"agree": 3, "disagree": 0}, "on_each_pair's_order": {"agree": 3, "disagree": 0}, "mean_difference": -0.44, "mean_absolute_difference_as_percent_of_the_mean_size": 7.7, "mean_absolute_difference_in_changes_between_members_as_percent_of_their_mean_size": 6.8}, "rev-vdW-DF2 against r²SCAN+rVV10": {"on_each_member's_sign": {"agree": 3, "disagree": 0}, "on_each_pair's_order": {"agree": 3, "disagree": 0}, "mean_difference": -0.86, "mean_absolute_difference_as_percent_of_the_mean_size": 15.0, "mean_absolute_difference_in_changes_between_members_as_percent_of_their_mean_size": 23.0}, "ωB97M-V against r²SCAN+rVV10": {"on_each_member's_sign": {"agree": 3, "disagree": 0}, "on_each_pair's_order": {"agree": 3, "disagree": 0}, "mean_difference": -0.183, "mean_absolute_difference_as_percent_of_the_mean_size": 3.2, "mean_absolute_difference_in_changes_between_members_as_percent_of_their_mean_size": 5.4}, "RPBE against r²SCAN+rVV10": {"on_each_member's_sign": {"agree": 3, "disagree": 0}, "on_each_pair's_order": {"agree": 3, "disagree": 0}, "mean_difference": -2.7, "mean_absolute_difference_as_percent_of_the_mean_size": 47.2, "mean_absolute_difference_in_changes_between_members_as_percent_of_their_mean_size": 47.3}}}, {"quantity": "the energy of the whole removal from this site, in eV", "methods_and_checks": ["A model of a step in thermal atomic layer etching. Materials and reagents are varied systematically, so this pair needn't be a known or workable etch. Each value is the energy of its equation's right side less the left, so a large positive one is a very unfavourable step. What isn't in square brackets is a gas. Each gas is the one written molecule, though some would condense or form dimers, as those of Al and Ga do strongly. Plane-wave PAW DFT, with no zero-point terms. Learned potentials proposed the structures, r²SCAN+rVV10 converged them, and any other method is a single point on those. RPBE has no dispersion term, so can put a state that dispersion binds, as it does a large adsorbed molecule, far too high. This sort missed our check against the temperatures at which chlorosilanes and TiCl₄ begin to etch fluoride powders, which tests only an order. Over 17 cases, the energy of an atom's whole removal from one flat face in r²SCAN+rVV10 put 28 of 38 like pairs (74%) in the measured order, where the mark was 75% and chance gives 50%. Those cases rest on seven slabs, and no other ligand or sort of surface was tested. With two or more ligands on the atom, one search alone can miss a far lower form. "], "members": [{"member": "1", "note": "[surface] + NH₃ → [vacancy] + GaF₂(NH₂) + HF. In r²SCAN+rVV10 the vacancy can heal by 1.1 eV.", "r²SCAN+rVV10": 5.02, "HSE06-D3(BJ)": 4.43, "rev-vdW-DF2": 3.96, "RPBE": 2.57, "ωB97M-V": 4.76}, {"member": "2", "note": "[surface] + 2 NH₃ → [vacancy] + GaF(NH₂)₂ + 2 HF. In r²SCAN+rVV10 the vacancy can heal by 1.1 eV.", "r²SCAN+rVV10": 5.51, "HSE06-D3(BJ)": 4.86, "rev-vdW-DF2": 4.42, "RPBE": 3.08, "ωB97M-V": 5.2}, {"member": "3", "note": "[surface] + 3 NH₃ → [vacancy] + Ga(NH₂)₃ + 3 HF. In r²SCAN+rVV10 the vacancy can heal by 1.1 eV.", "r²SCAN+rVV10": 6.2, "HSE06-D3(BJ)": 5.48, "rev-vdW-DF2": 5.08, "RPBE": 3.78, "ωB97M-V": 5.85}], "agreement": {"margin": 0.03, "all methods but RPBE": {"on_each_member's_sign": {"agree": 3, "disagree": 0}, "on_each_pair's_order": {"agree": 3, "disagree": 0}}, "all methods": {"on_each_member's_sign": {"agree": 3, "disagree": 0}, "on_each_pair's_order": {"agree": 3, "disagree": 0}}, "HSE06-D3(BJ) against r²SCAN+rVV10": {"on_each_member's_sign": {"agree": 3, "disagree": 0}, "on_each_pair's_order": {"agree": 3, "disagree": 0}, "mean_difference": -0.653, "mean_absolute_difference_as_percent_of_the_mean_size": 11.7, "mean_absolute_difference_in_changes_between_members_as_percent_of_their_mean_size": 11.0}, "rev-vdW-DF2 against r²SCAN+rVV10": {"on_each_member's_sign": {"agree": 3, "disagree": 0}, "on_each_pair's_order": {"agree": 3, "disagree": 0}, "mean_difference": -1.09, "mean_absolute_difference_as_percent_of_the_mean_size": 19.5, "mean_absolute_difference_in_changes_between_members_as_percent_of_their_mean_size": 5.1}, "ωB97M-V against r²SCAN+rVV10": {"on_each_member's_sign": {"agree": 3, "disagree": 0}, "on_each_pair's_order": {"agree": 3, "disagree": 0}, "mean_difference": -0.307, "mean_absolute_difference_as_percent_of_the_mean_size": 5.5, "mean_absolute_difference_in_changes_between_members_as_percent_of_their_mean_size": 7.6}, "RPBE against r²SCAN+rVV10": {"on_each_member's_sign": {"agree": 3, "disagree": 0}, "on_each_pair's_order": {"agree": 3, "disagree": 0}, "mean_difference": -2.43, "mean_absolute_difference_as_percent_of_the_mean_size": 43.6, "mean_absolute_difference_in_changes_between_members_as_percent_of_their_mean_size": 2.5}}}, {"quantity": "the energy of the whole removal from the bulk crystal, in eV", "methods_and_checks": ["A model of a step in thermal atomic layer etching. Materials and reagents are varied systematically, so this pair needn't be a known or workable etch. Each value is the energy of its equation's right side less the left, so a large positive one is a very unfavourable step. What isn't in square brackets is a gas. Each gas is the one written molecule, though some would condense or form dimers, as those of Al and Ga do strongly. Plane-wave PAW DFT, with no zero-point terms. Learned potentials proposed the structures, r²SCAN+rVV10 converged them, and any other method is a single point on those. RPBE has no dispersion term, so can put a state that dispersion binds, as it does a large adsorbed molecule, far too high. This sort missed our check against the temperatures at which chlorosilanes and TiCl₄ begin to etch fluoride powders, which tests only an order. Over 17 cases, the energy of an atom's whole removal from one flat face in r²SCAN+rVV10 put 28 of 38 like pairs (74%) in the measured order, where the mark was 75% and chance gives 50%. Those cases rest on seven slabs, and no other ligand or sort of surface was tested. With two or more ligands on the atom, one search alone can miss a far lower form. "], "members": [{"member": "1", "note": "[Ga's share of the crystal] + NH₃ → GaF₂(NH₂) + HF.", "r²SCAN+rVV10": 3.19, "HSE06-D3(BJ)": 2.73, "rev-vdW-DF2": 2.44, "RPBE": 1.42, "ωB97M-V": 2.97}, {"member": "2", "note": "[Ga's share of the crystal] + 2 NH₃ → GaF(NH₂)₂ + 2 HF.", "r²SCAN+rVV10": 3.68, "HSE06-D3(BJ)": 3.16, "rev-vdW-DF2": 2.9, "RPBE": 1.94, "ωB97M-V": 3.41}, {"member": "3", "note": "[Ga's share of the crystal] + 3 NH₃ → Ga(NH₂)₃ + 3 HF.", "r²SCAN+rVV10": 4.37, "HSE06-D3(BJ)": 3.78, "rev-vdW-DF2": 3.56, "RPBE": 2.64, "ωB97M-V": 4.06}], "agreement": {"margin": 0.03, "all methods but RPBE": {"on_each_member's_sign": {"agree": 3, "disagree": 0}, "on_each_pair's_order": {"agree": 3, "disagree": 0}}, "all methods": {"on_each_member's_sign": {"agree": 3, "disagree": 0}, "on_each_pair's_order": {"agree": 3, "disagree": 0}}, "HSE06-D3(BJ) against r²SCAN+rVV10": {"on_each_member's_sign": {"agree": 3, "disagree": 0}, "on_each_pair's_order": {"agree": 3, "disagree": 0}, "mean_difference": -0.523, "mean_absolute_difference_as_percent_of_the_mean_size": 14.0, "mean_absolute_difference_in_changes_between_members_as_percent_of_their_mean_size": 11.0}, "rev-vdW-DF2 against r²SCAN+rVV10": {"on_each_member's_sign": {"agree": 3, "disagree": 0}, "on_each_pair's_order": {"agree": 3, "disagree": 0}, "mean_difference": -0.78, "mean_absolute_difference_as_percent_of_the_mean_size": 20.8, "mean_absolute_difference_in_changes_between_members_as_percent_of_their_mean_size": 5.1}, "ωB97M-V against r²SCAN+rVV10": {"on_each_member's_sign": {"agree": 3, "disagree": 0}, "on_each_pair's_order": {"agree": 3, "disagree": 0}, "mean_difference": -0.267, "mean_absolute_difference_as_percent_of_the_mean_size": 7.1, "mean_absolute_difference_in_changes_between_members_as_percent_of_their_mean_size": 7.6}, "RPBE against r²SCAN+rVV10": {"on_each_member's_sign": {"agree": 3, "disagree": 0}, "on_each_pair's_order": {"agree": 3, "disagree": 0}, "mean_difference": -1.75, "mean_absolute_difference_as_percent_of_the_mean_size": 46.6, "mean_absolute_difference_in_changes_between_members_as_percent_of_their_mean_size": 3.4}}}]}